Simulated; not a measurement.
{"material": "Rh₂Si on β-Ga₂O₃(100)", "family": "contacts to zinc oxide and gallium oxide", "design": {"semiconductor": "beta-Ga2O3", "face": "(100)", "contact": "Rh2Si"}, "name": "Rh₂Si on β-Ga₂O₃(100)", "semiconductor": "beta-Ga2O3", "semiconductor_face": "(100)", "contact": "Rh2Si", "contact_structure": "Co₂Si type", "contact_space_group": "Pnma", "spin": "none, so any magnetic order is left out", "terminating_element": null, "segregated_element": null, "method": "Periodic cells of alternating semiconductor and contact, each with two interfaces and its own orientation of the contact, which takes the strain. The learned potential PET-MAD chose each cell's endings and arrangement. The DFT code then relaxed all but the semiconductor's middle in r²SCAN (PAW, 480 eV). A barrier joins r²SCAN's Fermi level to the bulk's HSE06 band edges through the electrostatic potential in that middle. It and the interface energy are means of the cell's two interfaces. The interface energy is against the bulk semiconductor and the strained contact, whose strain energy is the learned potential's, at the chemical potentials given, which are in the middle of any range that is left free, and against the pure element for any added atoms. That with no reservoir has each cell at the potentials that favour it least, of those that the two crystals allow. A relaxation has settled once its forces are under 0.12 eV/Å and the next step promises under 0.03 eV, or once they are under 0.35 eV/Å and two steps have gained under 0.03 eV.", "check_against_measurements": {"summary": "This method failed its comparison with measurements on such contacts. Against published electron barriers of 28 contacts on ZnO and β-Ga₂O₃, it was 0.57 eV off (root mean square), and 0.28 eV too low on average. The difference between two contacts was 0.75 eV off, which is worse than the 0.25 eV of predicting none, as it makes barriers vary with the metal far more than measured ones do. Compounds and interface energies are unchecked. That comparison came before the search was made to favour stoichiometric faces, and a rerun of most of its cases was still worse than predicting none. The calculated gaps of ZnO and β-Ga₂O₃ are only 2.50 and 4.19 eV, against a measured 3.35 (as quoted in Allen's thesis, University of Canterbury, 2008) and 4.88 (as quoted by Mock et al., Physical Review B 96, 245205, 2017), so hole barriers are probably too low. So these values are this method's, and aren't known to be a real contact's.", "properties": {}}, "notes": ["with one cell, the barrier is that of the arrangement found, and another search could give a different one", "every interface is clean and at 0 K; the search lets the outer 3 to 4 Å of each crystal mix, which for a reactive metal can take up most or all of the contact, as that may be only 11 Å thick", "the search is short and can miss the lowest arrangement, and the barriers have no image lowering or band bending", "the k-mesh is shifted to leave out the zone's centre, so states at a band's very edge aren't sampled; a negative barrier means that the Fermi level lies in the band, and its size is rough", "in choosing the cells, any more or less O than a stoichiometric face has was priced at whichever end of the semiconductor's range of chemical potentials favours it least"], "caution": "Some of these results are doubtful; see the notes after them.", "electron_barrier_eV": 0.75, "hole_barrier_eV": 3.44, "hse06_band_gap_eV": 4.19, "interface_energy_J_per_m2": 1.88, "interface_energy_with_no_reservoir_J_per_m2": 2.39, "values_are": "means over the cells", "cells_without_a_result": 0, "barrier_standard_error_eV": 0.27, "barrier_standard_error_is": "from the 0.27 eV by which such a contact's cells usually scatter", "chemical_potentials_against_the_elements_eV": {"Ga": -2.61, "O": -1.74, "Rh": -0.56, "Si": -1.12}, "cells": [{"contact_face": "(001)", "contact_strains_percent": [6.5, 3.3], "area_angstrom2": 70.6, "formula": "Ga64O96Rh40Si24", "electron_barrier_eV": 0.75, "hole_barrier_eV": 3.44, "interface_energy_J_per_m2": 1.88, "k_mesh": [6, 2, 1], "largest_force_eV_per_angstrom": 0.088, "relaxation_settled": true, "thickest_mixed_layer_angstrom": 0.0, "contact_atoms": 64, "contact_atoms_over_3.6_angstrom_from_the_semiconductors": 42, "structure_from_the_learned_potential": {"lattice_angstrom": [[0.0, 5.808, 0.0], [-12.153, 0.0, 0.0], [5.562, 1.451, 37.325]], "species": ["Rh", "Rh", "Rh", "Rh", "Rh", "Rh", "Si", "Si", "Si", "Rh", "Rh", "Rh", "Rh", "Rh", "Si", "Si", "Si", "Ga", "Ga", "O", "O", "O", "O", "O", "O", "O", "O", "Ga", "Ga", "Ga", "Ga", "Ga", "Ga", "O", "O", "O", "O", "O", "O", "O", "O", "Ga", "Ga", "Ga", "Ga", "O", "Ga", "Ga", "Ga", "Ga", "O", "O", "O", "O", "O", "O", "O", "O", "O", "O", "O", "O", "O", "O", "O", "Ga", "Ga", "Ga", "Ga", "Ga", "Ga", "Ga", "Ga", "O", "O", "O", "O", "O", "O", "O", "O", "Ga", "Ga", "Ga", "Ga", "Ga", "Ga", "Ga", "Ga", "O", "O", "O", "O", "O", "O", "O", "O", "O", "O", "O", "O", "O", "O", "O", "O", "Ga", "Ga", "Ga", "Ga", "Ga", "Ga", "Ga", "Ga", "O", "O", "O", "O", "O", "O", "O", "O", "Ga", "Ga", "Ga", "Ga", "Ga", "Ga", "Ga", "Ga", "O", "O", "O", "O", "O", "O", "O", "O", "O", "O", "O", "O", "O", "O", "O", "Ga", "O", "Ga", "Ga", "Ga", "Ga", "Ga", "Ga", "Ga", "O", "O", "O", "O", "O", "O", "O", "O", "Ga", "Ga", "Ga", "Ga", "Ga", "Ga", "O", "O", "O", "O", "O", "O", "O", "O", "Ga", "Ga", "Si", "Si", "Si", "Rh", "Rh", "Rh", "Rh", "Rh", "Si", "Si", "Si", "Rh", "Rh", "Rh", "Rh", "Rh", "Rh", "Si", "Si", "Si", "Rh", "Rh", "Rh", "Rh", "Rh", "Rh", "Si", "Si", "Si", "Rh", "Rh", "Rh", "Rh", "Rh", "Rh", "Si", "Si", "Si", "Rh", "Rh", "Rh", "Rh", "Rh", "Rh", "Si", "Si", "Si"], "cartesian_positions_angstrom": [[-1.525, 3.365, -15.648], [-9.614, 3.228, -15.63], [-5.549, 3.225, -15.64], [-9.748, 0.414, -14.724], [-5.442, 0.411, -14.715], [-1.512, 0.229, -14.669], [-11.697, 4.695, -14.244], [-7.59, 4.494, -14.145], [-3.478, 4.683, -14.223], [-7.593, 2.077, -13.775], [-11.787, 2.395, -13.814], [-3.387, 2.384, -13.779], [-9.633, 4.011, -13.072], [-5.553, 4.002, -13.074], [-9.816, 1.661, -12.852], [-5.375, 1.653, -12.847], [-1.499, 1.502, -12.812], [-12.097, 3.101, -11.216], [-3.088, 3.124, -11.231], [-10.223, 1.42, -11.176], [-4.999, 1.397, -11.176], [-1.458, 1.289, -11.157], [-1.512, 4.172, -10.999], [-4.633, 4.249, -10.934], [-10.56, 4.255, -10.94], [-7.598, 4.401, -10.785], [-7.604, 1.777, -10.813], [-6.196, 3.077, -10.686], [-9.004, 3.081, -10.677], [-4.606, 0.024, -9.986], [-10.585, 0.031, -9.988], [-1.511, 5.681, -9.971], [-7.595, 0.195, -9.889], [-3.08, 2.835, -9.166], [-3.062, 0.077, -9.052], [-12.12, 0.067, -9.037], [-12.107, 2.833, -9.157], [-6.061, 0.091, -8.906], [-9.13, 0.094, -8.907], [-6.072, 2.919, -8.818], [-9.122, 2.923, -8.812], [-1.519, 2.858, -8.124], [-4.471, 2.908, -7.898], [-10.719, 2.91, -7.888], [-7.595, 2.936, -7.748], [-1.52, 4.487, -7.222], [-3.014, 5.738, -7.06], [-0.023, 5.735, -7.055], [-6.046, 5.728, -6.995], [-9.144, 5.728, -6.994], [-4.506, 4.519, -7.026], [-10.682, 4.518, -7.013], [-7.594, 4.554, -6.926], [-1.519, 1.345, -6.996], [-4.51, 1.341, -6.898], [-7.594, 1.327, -6.852], [-10.678, 1.34, -6.893], [-2.998, 0.139, -5.092], [-0.042, 0.139, -5.09], [-9.143, 0.154, -5.054], [-6.045, 0.153, -5.056], [-3.038, 2.77, -4.931], [0.0, 2.77, -4.931], [-9.115, 2.77, -4.931], [-6.076, 2.77, -4.931], [-1.519, 1.561, -4.864], [-10.634, 1.561, -4.864], [-7.596, 1.561, -4.864], [-4.557, 1.561, -4.864], [-3.038, 4.38, -4.054], [0.0, 4.38, -4.054], [-9.115, 4.38, -4.054], [-6.076, 4.38, -4.054], [-1.519, 4.423, -3.02], [-10.634, 4.423, -3.02], [-7.596, 4.423, -3.02], [-4.557, 4.423, -3.02], [-1.519, 1.426, -2.931], [-10.634, 1.426, -2.931], [-7.596, 1.426, -2.931], [-4.557, 1.426, -2.931], [0.0, 1.469, -1.897], [-9.115, 1.469, -1.897], [-6.076, 1.469, -1.897], [-3.038, 1.469, -1.897], [-1.519, 4.288, -1.087], [-10.634, 4.288, -1.087], [-7.596, 4.288, -1.087], [-4.557, 4.288, -1.087], [0.0, 3.079, -1.02], [-9.115, 3.079, -1.02], [-6.076, 3.079, -1.02], [-3.038, 3.079, -1.02], [0.0, 5.69, -0.913], [-9.115, 5.69, -0.913], [-6.076, 5.69, -0.913], [-3.038, 5.69, -0.913], [-1.519, 4.504, 0.913], [-10.634, 4.504, 0.913], [-7.596, 4.504, 0.913], [-4.557, 4.504, 0.913], [-1.519, 1.308, 1.02], [-10.634, 1.308, 1.02], [-7.596, 1.308, 1.02], [-4.557, 1.308, 1.02], [0.0, 0.099, 1.087], [-9.115, 0.099, 1.087], [-6.076, 0.099, 1.087], [-3.038, 0.099, 1.087], [-1.519, 2.918, 1.897], [-10.634, 2.918, 1.897], [-7.596, 2.918, 1.897], [-4.557, 2.918, 1.897], [0.0, 2.961, 2.931], [-9.115, 2.961, 2.931], [-6.076, 2.961, 2.931], [-3.038, 2.961, 2.931], [0.0, 5.772, 3.02], [-9.115, 5.772, 3.02], [-6.076, 5.772, 3.02], [-3.038, 5.772, 3.02], [-10.634, 0.006, 4.054], [-7.596, 0.006, 4.054], [-4.557, 0.006, 4.054], [-1.519, 0.006, 4.054], [0.0, 2.826, 4.864], [-9.115, 2.826, 4.864], [-6.076, 2.826, 4.864], [-3.038, 2.826, 4.864], [-10.634, 1.616, 4.931], [-7.596, 1.616, 4.931], [-4.557, 1.616, 4.931], [-1.519, 1.616, 4.931], [-10.676, 4.236, 5.082], [-7.622, 4.235, 5.054], [-4.525, 4.236, 5.056], [-1.482, 4.236, 5.085], [-6.074, 3.086, 6.848], [-2.986, 3.05, 6.911], [-9.159, 3.051, 6.898], [-12.156, 3.009, 7.031], [-2.984, 5.681, 7.004], [-6.073, 5.671, 6.941], [-9.164, 5.681, 6.988], [-4.528, 4.487, 6.991], [-12.155, 5.676, 7.134], [-7.622, 4.488, 6.99], [-1.498, 4.444, 7.054], [-10.655, 4.446, 7.047], [-6.072, 1.49, 7.757], [-2.945, 1.475, 7.897], [-9.202, 1.474, 7.877], [-0.002, 1.446, 8.099], [-4.544, 1.502, 8.818], [-7.608, 1.509, 8.804], [-4.545, 4.374, 8.907], [-7.615, 4.376, 8.908], [-1.55, 1.441, 9.164], [-10.601, 4.34, 9.029], [-1.541, 4.369, 9.06], [-10.595, 1.428, 9.142], [-6.079, 4.527, 9.886], [-3.09, 4.376, 9.991], [0.013, 4.251, 9.991], [-9.071, 4.372, 9.991], [-4.679, 1.616, 10.688], [-7.489, 1.624, 10.67], [-6.093, 0.316, 10.776], [-6.083, 2.938, 10.812], [-3.124, 2.8, 10.958], [-9.044, 2.791, 10.954], [0.01, 2.746, 11.035], [-8.72, 5.774, 11.163], [-12.025, 5.683, 11.149], [-3.494, 5.75, 11.171], [-10.59, 1.638, 11.193], [-1.568, 1.704, 11.247], [0.027, 5.881, 12.818], [-8.299, 0.203, 12.843], [-3.865, 0.196, 12.849], [-8.117, 2.551, 13.067], [-4.047, 2.553, 13.076], [-10.26, 0.95, 13.822], [-1.875, 0.926, 13.774], [-6.075, 0.627, 13.778], [-10.186, 3.256, 14.21], [-6.085, 3.043, 14.153], [-1.973, 3.221, 14.252], [-0.005, 4.583, 14.66], [-8.214, 4.763, 14.709], [-3.916, 4.765, 14.726], [-8.093, 1.775, 15.638], [-4.025, 1.77, 15.632], [-0.011, 1.911, 15.642], [-10.118, 0.308, 16.152], [-2.028, 0.306, 16.146], [-6.073, 0.288, 16.098], [-10.104, 3.758, 16.472], [-2.043, 3.748, 16.516], [-6.07, 3.757, 16.331], [-8.088, 5.421, 17.439], [0.002, 5.486, 17.391], [-4.073, 5.434, 17.444], [-8.064, 3.077, 17.65], [0.012, 3.119, 17.659], [-4.095, 3.078, 17.631], [-10.092, 1.539, 18.151], [-2.043, 1.494, 18.184], [-6.094, 1.564, 18.092], [-10.168, 4.443, 19.179], [-2.012, 4.476, 19.235], [-6.066, 4.398, 19.132], [-8.113, 0.215, 19.66], [-0.039, 0.174, 19.671], [-4.003, 0.179, 19.693], [-8.107, 2.582, 19.931], [-0.021, 2.517, 19.881], [-4.032, 2.533, 19.881], [-10.154, 0.861, 20.848], [-2.025, 0.856, 21.001], [-6.057, 0.836, 20.811], [-10.133, 3.216, 21.187], [-2.025, 3.197, 21.231], [-6.07, 3.208, 21.164]]}, "structure_relaxed_in_r2scan": {"lattice_angstrom": [[0.0, 5.808, 0.0], [-12.153, 0.0, 0.0], [5.571, 1.424, 37.479]], "species": ["Rh", "Rh", "Rh", "Rh", "Rh", "Rh", "Si", "Si", "Si", "Rh", "Rh", "Rh", "Rh", "Rh", "Si", "Si", "Si", "Ga", "Ga", "O", "O", "O", "O", "O", "O", "O", "O", "Ga", "Ga", "Ga", "Ga", "Ga", "Ga", "O", "O", "O", "O", "O", "O", "O", "O", "Ga", "Ga", "Ga", "Ga", "O", "Ga", "Ga", "Ga", "Ga", "O", "O", "O", "O", "O", "O", "O", "O", "O", "O", "O", "O", "O", "O", "O", "Ga", "Ga", "Ga", "Ga", "Ga", "Ga", "Ga", "Ga", "O", "O", "O", "O", "O", "O", "O", "O", "Ga", "Ga", "Ga", "Ga", "Ga", "Ga", "Ga", "Ga", "O", "O", "O", "O", "O", "O", "O", "O", "O", "O", "O", "O", "O", "O", "O", "O", "Ga", "Ga", "Ga", "Ga", "Ga", "Ga", "Ga", "Ga", "O", "O", "O", "O", "O", "O", "O", "O", "Ga", "Ga", "Ga", "Ga", "Ga", "Ga", "Ga", "Ga", "O", "O", "O", "O", "O", "O", "O", "O", "O", "O", "O", "O", "O", "O", "O", "Ga", "O", "Ga", "Ga", "Ga", "Ga", "Ga", "Ga", "Ga", "O", "O", "O", "O", "O", "O", "O", "O", "Ga", "Ga", "Ga", "Ga", "Ga", "Ga", "O", "O", "O", "O", "O", "O", "O", "O", "Ga", "Ga", "Si", "Si", "Si", "Rh", "Rh", "Rh", "Rh", "Rh", "Si", "Si", "Si", "Rh", "Rh", "Rh", "Rh", "Rh", "Rh", "Si", "Si", "Si", "Rh", "Rh", "Rh", "Rh", "Rh", "Rh", "Si", "Si", "Si", "Rh", "Rh", "Rh", "Rh", "Rh", "Rh", "Si", "Si", "Si", "Rh", "Rh", "Rh", "Rh", "Rh", "Rh", "Si", "Si", "Si"], "cartesian_positions_angstrom": [[-1.528, 3.346, -15.764], [-9.655, 3.241, -15.708], [-5.518, 3.24, -15.698], [-9.766, 0.408, -14.789], [-5.432, 0.403, -14.768], [-1.513, 0.174, -14.742], [-11.669, 4.651, -14.37], [-7.589, 4.475, -14.18], [-3.506, 4.64, -14.342], [-7.595, 2.064, -13.865], [-11.81, 2.347, -13.875], [-3.374, 2.335, -13.838], [-9.614, 3.981, -13.139], [-5.569, 3.974, -13.126], [-9.818, 1.637, -12.893], [-5.379, 1.631, -12.877], [-1.504, 1.385, -12.858], [-12.093, 3.246, -11.536], [-3.096, 3.225, -11.491], [-10.174, 1.368, -11.23], [-5.03, 1.36, -11.217], [-1.47, 1.185, -11.23], [-1.516, 4.16, -11.021], [-4.623, 4.236, -10.92], [-10.574, 4.241, -10.926], [-7.601, 4.373, -10.771], [-7.602, 1.783, -10.794], [-6.185, 3.064, -10.678], [-9.019, 3.065, -10.677], [-4.6, 0.027, -9.985], [-10.596, 0.036, -9.991], [-1.513, 5.668, -9.962], [-7.599, 0.184, -9.912], [-3.066, 2.853, -9.061], [-3.06, 0.055, -9.026], [-12.126, 0.051, -9.016], [-12.121, 2.852, -9.046], [-6.064, 0.101, -8.906], [-9.134, 0.104, -8.908], [-6.059, 2.93, -8.802], [-9.137, 2.932, -8.8], [-1.518, 2.875, -8.071], [-4.463, 2.925, -7.875], [-10.729, 2.927, -7.863], [-7.597, 2.946, -7.769], [-1.522, 4.506, -7.124], [-3.016, 5.742, -7.044], [-0.021, 5.739, -7.041], [-6.051, 5.737, -7.001], [-9.143, 5.738, -7.0], [-4.521, 4.532, -6.971], [-10.668, 4.532, -6.956], [-7.597, 4.559, -6.913], [-1.522, 1.336, -6.924], [-4.53, 1.341, -6.863], [-7.596, 1.34, -6.841], [-10.66, 1.34, -6.858], [-3.014, 0.153, -5.044], [-0.027, 0.153, -5.043], [-9.127, 0.162, -5.025], [-6.061, 0.161, -5.028], [-3.038, 2.77, -4.931], [0.0, 2.77, -4.931], [-9.115, 2.77, -4.931], [-6.076, 2.77, -4.931], [-1.519, 1.561, -4.864], [-10.634, 1.561, -4.864], [-7.596, 1.561, -4.864], [-4.557, 1.561, -4.864], [-3.038, 4.38, -4.054], [0.0, 4.38, -4.054], [-9.115, 4.38, -4.054], [-6.076, 4.38, -4.054], [-1.519, 4.423, -3.02], [-10.634, 4.423, -3.02], [-7.596, 4.423, -3.02], [-4.557, 4.423, -3.02], [-1.519, 1.426, -2.931], [-10.634, 1.426, -2.931], [-7.596, 1.426, -2.931], [-4.557, 1.426, -2.931], [0.0, 1.469, -1.897], [-9.115, 1.469, -1.897], [-6.076, 1.469, -1.897], [-3.038, 1.469, -1.897], [-1.519, 4.288, -1.087], [-10.634, 4.288, -1.087], [-7.596, 4.288, -1.087], [-4.557, 4.288, -1.087], [0.0, 3.079, -1.02], [-9.115, 3.079, -1.02], [-6.076, 3.079, -1.02], [-3.038, 3.079, -1.02], [0.0, 5.69, -0.913], [-9.115, 5.69, -0.913], [-6.076, 5.69, -0.913], [-3.038, 5.69, -0.913], [-1.519, 4.504, 0.913], [-10.634, 4.504, 0.913], [-7.596, 4.504, 0.913], [-4.557, 4.504, 0.913], [-1.519, 1.308, 1.02], [-10.634, 1.308, 1.02], [-7.596, 1.308, 1.02], [-4.557, 1.308, 1.02], [0.0, 0.099, 1.087], [-9.115, 0.099, 1.087], [-6.076, 0.099, 1.087], [-3.038, 0.099, 1.087], [-1.519, 2.918, 1.897], [-10.634, 2.918, 1.897], [-7.596, 2.918, 1.897], [-4.557, 2.918, 1.897], [0.0, 2.961, 2.931], [-9.115, 2.961, 2.931], [-6.076, 2.961, 2.931], [-3.038, 2.961, 2.931], [0.0, 5.772, 3.02], [-9.115, 5.772, 3.02], [-6.076, 5.772, 3.02], [-3.038, 5.772, 3.02], [-10.634, 0.006, 4.054], [-7.596, 0.006, 4.054], [-4.557, 0.006, 4.054], [-1.519, 0.006, 4.054], [0.0, 2.826, 4.864], [-9.115, 2.826, 4.864], [-6.076, 2.826, 4.864], [-3.038, 2.826, 4.864], [-10.634, 1.616, 4.931], [-7.596, 1.616, 4.931], [-4.557, 1.616, 4.931], [-1.519, 1.616, 4.931], [-10.657, 4.224, 5.036], [-7.609, 4.226, 5.026], [-4.545, 4.226, 5.024], [-1.494, 4.225, 5.037], [-6.075, 3.071, 6.838], [-3.01, 3.052, 6.865], [-9.143, 3.049, 6.867], [-12.151, 3.018, 6.944], [-3.0, 5.668, 6.947], [-6.075, 5.663, 6.921], [-9.153, 5.666, 6.95], [-4.531, 4.475, 6.995], [-12.152, 5.66, 7.048], [-7.62, 4.475, 6.996], [-1.5, 4.442, 7.038], [-10.653, 4.44, 7.035], [-6.074, 1.473, 7.775], [-2.94, 1.461, 7.863], [-9.213, 1.459, 7.866], [-0.002, 1.429, 8.048], [-4.53, 1.497, 8.801], [-7.62, 1.497, 8.796], [-4.541, 4.383, 8.907], [-7.611, 4.378, 8.906], [-1.542, 1.451, 9.039], [-10.609, 4.346, 9.014], [-1.543, 4.369, 9.025], [-10.613, 1.439, 9.052], [-6.076, 4.504, 9.907], [-3.08, 4.362, 9.99], [0.002, 4.209, 9.97], [-9.076, 4.348, 9.985], [-4.657, 1.591, 10.681], [-7.492, 1.592, 10.674], [-6.078, 0.308, 10.762], [-6.075, 2.898, 10.79], [-3.107, 2.775, 10.947], [-9.052, 2.758, 10.937], [-0.004, 2.716, 11.053], [-8.656, 5.696, 11.205], [-12.093, 5.554, 11.216], [-3.512, 5.699, 11.219], [-10.587, 1.738, 11.478], [-1.579, 1.801, 11.554], [0.008, 5.726, 12.855], [-8.294, 0.152, 12.87], [-3.859, 0.155, 12.886], [-8.106, 2.492, 13.121], [-4.063, 2.5, 13.145], [-10.287, 0.867, 13.852], [-1.858, 0.854, 13.856], [-6.075, 0.584, 13.863], [-10.165, 3.174, 14.332], [-6.092, 2.995, 14.182], [-2.0, 3.154, 14.379], [-0.007, 4.503, 14.733], [-8.231, 4.728, 14.761], [-3.898, 4.738, 14.787], [-8.138, 1.76, 15.695], [-4.003, 1.758, 15.709], [-0.0, 1.867, 15.758], [-10.123, 0.278, 16.228], [-2.033, 0.27, 16.25], [-6.072, 0.283, 16.175], [-10.097, 3.719, 16.571], [-2.047, 3.704, 16.622], [-6.078, 3.716, 16.378], [-8.083, 5.425, 17.486], [0.006, 5.483, 17.485], [-4.077, 5.437, 17.515], [-8.046, 3.058, 17.708], [0.016, 3.111, 17.756], [-4.118, 3.066, 17.703], [-10.103, 1.538, 18.219], [-2.031, 1.491, 18.277], [-6.09, 1.574, 18.168], [-10.146, 4.442, 19.259], [-2.009, 4.481, 19.312], [-6.068, 4.394, 19.198], [-8.112, 0.207, 19.719], [-0.052, 0.155, 19.767], [-3.978, 0.164, 19.776], [-8.102, 2.578, 19.991], [-0.016, 2.522, 19.988], [-4.02, 2.534, 19.965], [-10.154, 0.818, 20.902], [-2.014, 0.814, 21.102], [-6.05, 0.796, 20.859], [-10.125, 3.184, 21.254], [-2.024, 3.189, 21.303], [-6.062, 3.173, 21.222]]}}], "notes_on_the_results": {"notes": ["the search could add or remove atoms at the chemical potentials given, as if from a reservoir, and the interface energy includes what that gained; had the two crystals been their only source, with pure elements left over, the same cells would give 2.39 J/m², or less if those elements reacted in turn", "the valence edge is the highest level on the k-mesh, without spin–orbit coupling, so the gap and the hole barrier may be a little over this method's converged values"]}, "run_times": ["structure search with the learned potential PET-MAD (224 atoms): 1,180 s on 16 vCPUs (AMD EPYC).", "r²SCAN relaxation (224 atoms): 556 s on 16 vCPUs (AMD EPYC).", "r²SCAN single point (224 atoms): 972 s on 16 vCPUs (AMD EPYC)."]}